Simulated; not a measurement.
{"formula": "Ba2CuSbO6", "space_group": "I4/mmm", "property": "electric field gradients and quadrupole couplings", "method": {"name": "r²SCAN", "program": "dft", "known_error": "In our tests on 74 crystals, 83 quadrupole couplings of various elements lay typically 10% from the measured ones, and within 25% four times in five, though small ones can be far off."}, "notes": ["The gradients are for atoms at rest. Vzz is the tensor's principal value of largest size. A coupling is the size of eQVzz/h, for the isotope's tabulated quadrupole moment Q (Stone, IAEA, INDC(NDS)-0833, 2021). A site's number counts its element's sites in the structure's order.", "Spin–orbit coupling is left out, which can move the gradients at and beside Sb. In our tests it moved some heavy elements' by next to nothing, and Bi's in Bi₂Se₃ by over half."], "caution": "Some of these results are doubtful; see the notes after them.", "structure": {"cell": {"a": 5.537, "c": 8.876}, "sites": [["Ba", "4d", 0, 0.5, 0.25], ["Cu", "2a", 0, 0, 0], ["Sb", "2b", 0, 0, 0.5], ["O", "4e", 0, 0, 0.2834], ["O", "8h", 0.2403, 0.2403, 0]], "relaxed_in": "r²SCAN", "starting_structure": "a calculated one from the Alexandria database"}, "values": {"sites": {"Ba": {"Vzz_1e21_V_per_m2": 1.37, "asymmetry": 0.0, "isotope": "137Ba", "quadrupole_coupling_size_MHz": 7.8, "highest_NQR_line_MHz": 3.9}, "Cu": {"Vzz_1e21_V_per_m2": -17.8, "asymmetry": 0.0, "Vzz_axis": "along c", "isotope": "63Cu", "quadrupole_coupling_size_MHz": 94.9, "highest_NQR_line_MHz": 47.5}, "Sb": {"Vzz_1e21_V_per_m2": -21.7, "asymmetry": 0.0, "isotope": "121Sb", "quadrupole_coupling_size_MHz": 285, "highest_NQR_line_MHz": 85.5}, "O1": {"Vzz_1e21_V_per_m2": 12.6, "asymmetry": 0.0, "isotope": "17O", "quadrupole_coupling_size_MHz": 7.83, "highest_NQR_line_MHz": 2.35}, "O2": {"Vzz_1e21_V_per_m2": 16.2, "asymmetry": 0.07, "isotope": "17O", "quadrupole_coupling_size_MHz": 10.0, "highest_NQR_line_MHz": 3.0}}}, "ground_state": {"method": "r²SCAN", "program": "dft", "energy_above_hull_meV_per_atom": 51, "magnetic_order": "none"}, "notes_on_the_results": {"notes": ["By Löwdin's projections, Cu's d orbitals hold 9.15 electrons, and dxy + dx²−y² − (dxz + dyz)/2 − dz² is −0.68, with z along the axis of Vzz. These counts move charge from anions to cations, so they compare only between sites with like neighbours, and to about 0.03 electron. A positive imbalance makes Vzz more positive, but uneven p orbitals, which aren't counted, often outweigh it.", "At Ba, Sb, O1 and O2, a coarser mesh of k-points may change the gradient by up to a quarter, or by 0.04 × 10²¹ V/m² where it is small.", "The remaining notes are on the crystal's structure and ground state.", "The crystal's relaxation began in space group C2/m with 10 atoms in the primitive cell, and ended within 0.03 Å of the higher symmetry of space group I4/mmm.", "The ground state's bands, in r²SCAN, touch or overlap only slightly, and that functional can close a real gap."]}, "run_times": {"this_property": ["r²SCAN single point with electric field gradients, 2 runs (10 atoms): 18 s (1,440 k-points) and 38 s (3,150 k-points) on 16 vCPUs (AMD EPYC).", "r²SCAN single point (10 atoms, 675 k-points): 16 s on 16 vCPUs (AMD EPYC).", "Together these used 19 vCPU-minutes."]}}